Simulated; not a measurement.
{"formula": "Hf2AgZn6", "space_group": "P6/mmm", "property": "relaxed structure and formation energy", "method": {"name": "r²SCAN", "program": "dft", "known_error": "On alloys and other crystals with few anions or none in our tests, it missed measured formation enthalpies by 0.05 eV per atom and volumes by 1.5% on average. Its competing phases and elements may have used any of our builds. Put on one zero, their energies agreed within 0.13 meV per atom in nine of ten, but about one magnetic run in fifty ended in another state."}, "notes": ["A learned potential took the relaxation's first steps, and DFT finished it. No distortion of lower symmetry was looked for, except any that an order of spins or orbitals brings, so the crystal may be unstable against one.", "The values with spin–orbit coupling rest on a further run, with no atom moved. All the others leave it out.", "The hull is built from a list of measured and predicted phases of these elements, in the same method. Most of those were relaxed by a learned potential and then loosely by DFT, which in a few left the potential's cell as it was.", "In our tests the cohesive energies of 22 transition metals missed by 0.4 eV per atom on average, and a compound carries its elements' errors in proportion.", "The states at the Fermi level are averaged over about 0.1 eV.", "The formation energy is relative to hcp Hf, fcc Ag and hcp Zn.", "Our list of phases has no other structure of this formula, so none was compared."], "values": {"formation_energy_eV_per_atom": -0.173, "energy_above_hull_meV_per_atom": 43, "cohesive_energy_eV_per_atom": 2.89, "band_gap_eV": 0.0, "states_at_fermi_level_per_eV_per_atom": 0.47, "unenhanced_sommerfeld_coefficient_mJ_per_K2_per_mol_of_atoms": 1.1, "density_g_per_cm3": 9.77, "volume_Å3_per_atom": 16.18, "magnetic_order": "none", "formation_energy_with_spin_orbit_eV_per_atom": -0.172, "band_gap_with_spin_orbit_eV": 0.0, "states_at_fermi_level_with_spin_orbit_per_eV_per_atom": 0.48, "dimensions_of_bonding": 3, "is_polar": false, "nearest_neighbours_Å": {"Zn–Zn": 2.49, "Ag–Zn": 2.9, "Hf–Zn": 2.92}, "neighbours": {"Hf": "12 Zn at 2.92 Å and 2 Hf at 2.99 Å", "Ag": "12 Zn at 2.90 Å and 2 Ag at 2.99 Å", "Zn": "5 Zn (2 at 2.49, 1 at 2.53 and 2 at 2.99 Å), 2 Ag at 2.90 Å and 4 Hf at 2.92 Å"}, "lowest_mixture_of_other_formulas": [{"formula": "Hf6Zn23", "space_group": "Fm-3m", "share_of_atoms": 0.439, "formation_energy_eV_per_atom": -0.219, "structure_is_from": "Alexandria"}, {"formula": "HfZn2", "space_group": "Fd-3m", "share_of_atoms": 0.394, "formation_energy_eV_per_atom": -0.288, "structure_is_from": "the Materials Project"}, {"formula": "Ag2Zn", "space_group": "P-62m", "share_of_atoms": 0.167, "formation_energy_eV_per_atom": -0.038, "structure_is_from": "Alexandria"}], "energy_above_that_mixture_meV_per_atom": 43}, "structure": {"cell": {"a": 7.499, "c": 2.991}, "sites": [["Hf", "2c", "1/3", "2/3", 0], ["Ag", "1a", 0, 0, 0], ["Zn", "6k", 0.3314, 0, 0.5]], "relaxed_in": "r²SCAN", "before_relaxation": {"source": "a calculated one from the Alexandria database", "space_group": "P6/mmm", "cell": {"a": 7.62, "c": 2.977}, "sites": [["Hf", "2c", "1/3", "2/3", 0], ["Ag", "1a", 0, 0, 0], ["Zn", "6k", 0.3317, 0, 0.5]]}}, "notes_on_the_results": {"notes": ["No lower state came from starting with parallel or opposed spins."]}, "run_times": {"relaxation_and_ground_state": ["The learned potential PET-MAD, first guess at the structure, which DFT may not use (9 atoms): 17 s on 4 vCPUs (AMD EPYC).", "r²SCAN single point, 10 runs: from 9 s (9 atoms, 300 k-points, light settings) to 38 s (18 atoms, 150 k-points, spin-polarised, light settings) on 4 vCPUs (AMD EPYC), summing to 3.2 min.", "r²SCAN single point (18 atoms, 216 k-points, spin-polarised, light settings): 27 s on 16 vCPUs (AMD EPYC).", "r²SCAN relaxation (9 atoms, 325 k-points, 5 steps): 17 s on 4 vCPUs (AMD EPYC).", "r²SCAN relaxation (9 atoms, 833 k-points, 4 steps): 11 s on 16 vCPUs (AMD EPYC).", "r²SCAN single point with band energies (9 atoms, 351 k-points, bands at 156 k-points): 9 s on 16 vCPUs (AMD EPYC).", "r²SCAN single point with density of states (9 atoms, 160 k-points, 1,280-point k-mesh for the density of states): 15 s on 4 vCPUs (AMD EPYC).", "r²SCAN+SOC single point with density of states (9 atoms, 160 k-points, 1,280-point k-mesh for the density of states): 18 s on 16 vCPUs (AMD EPYC).", "Together these used 33 vCPU-minutes."]}}